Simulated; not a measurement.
{"material": "amorphous Al₄₃Si₂₁Hf₁₈Ta₁₈ oxide", "nominal_atomic_percent": {"Al": 14.96, "Hf": 6.26, "O": 65.22, "Si": 7.3, "Ta": 6.26}, "how_its_cells_were_made": "The learned potential PET-MAD-S 1.6 cooled 6 melts of about 101 atoms (starting temperature 3000 to 3400 K) at 66 to 75 K/ps, with its pressure corrected to DFT's, to 45% of their starting temperature, and then to 300 K in a few ps. VASP, in r²SCAN+rVV10 without spin, then relaxed each glass's atoms and volume at 0 K. Springs kept the hot anions from pairing. So fast a quench leaves more disorder than a real glass has, and the composition may really crystallise or unmix.", "cell": "Number 4 of 6. One cell's values scatter about the glass's.", "atoms_in_the_cell": {"Al": 15, "Hf": 6, "O": 66, "Si": 7, "Ta": 7}, "structure": {"method": "A learned potential's quench, last relaxed in r²SCAN+rVV10 by our DFT code.", "cubic_cell_side_angstrom": 10.575, "positions_angstrom": {"Al": [[5.77, 3.91, 7.98], [4.26, 2.4, 6.12], [8.77, 2.79, 8.87], [4.76, 5.49, 5.64], [2.33, 6.77, 7.35], [5.62, 8.16, 1.06], [7.5, 6.57, 9.58], [0.94, 2.91, 8.93], [9.32, 1.66, 0.67], [7.43, 1.72, 6.77], [10.44, 5.77, 8.69], [1.54, 1.29, 6.02], [8.73, 7.2, 6.73], [4.62, 0.15, 7.57], [4.99, 10.31, 10.33]], "Hf": [[6.88, 3.3, 1.49], [0.7, 3.38, 2.82], [2.24, 6.04, 4.01], [8.04, 9.86, 8.38], [2.49, 9.21, 2.0], [9.7, 8.01, 3.5]], "O": [[6.52, 9.68, 0.87], [5.58, 1.6, 6.98], [0.04, 1.46, 2.04], [8.2, 8.27, 10.02], [5.92, 1.75, 2.66], [4.89, 3.61, 1.26], [5.52, 7.27, 4.94], [7.36, 4.28, 3.15], [3.18, 1.1, 6.62], [1.75, 8.33, 6.94], [7.19, 8.04, 7.3], [3.44, 0.08, 3.09], [8.77, 0.06, 10.43], [6.51, 5.03, 5.75], [7.87, 2.71, 10.43], [3.96, 6.83, 8.08], [3.77, 5.93, 10.56], [8.13, 1.63, 2.06], [7.35, 3.27, 7.81], [6.05, 5.44, 8.85], [4.91, 9.47, 6.4], [5.86, 7.4, 10.06], [1.63, 5.11, 2.12], [4.33, 1.2, 0.55], [0.73, 7.18, 4.28], [4.15, 9.02, 0.78], [10.1, 4.03, 8.36], [9.12, 2.96, 6.11], [7.83, 5.44, 0.42], [2.26, 1.74, 9.42], [1.48, 6.6, 9.08], [0.71, 9.63, 3.14], [3.12, 6.21, 5.82], [7.47, 10.46, 6.34], [9.38, 6.43, 2.38], [1.08, 1.62, 4.26], [8.77, 9.11, 2.07], [8.43, 7.98, 5.05], [10.39, 5.76, 10.57], [7.14, 2.22, 4.98], [0.52, 10.5, 6.12], [0.91, 10.16, 8.65], [0.79, 5.7, 7.01], [9.24, 0.37, 4.08], [3.99, 2.53, 4.42], [9.84, 4.02, 4.13], [8.58, 1.17, 8.06], [5.99, 7.1, 2.32], [9.09, 5.56, 5.87], [9.68, 8.7, 7.43], [4.48, 4.05, 6.71], [1.12, 2.73, 7.01], [4.69, 3.19, 9.16], [1.85, 10.3, 0.5], [2.53, 2.65, 1.86], [6.51, 9.83, 3.92], [1.56, 4.22, 4.68], [10.25, 2.15, 9.85], [3.61, 10.24, 9.02], [1.97, 4.04, 10.01], [4.41, 5.37, 3.82], [1.58, 7.58, 1.22], [8.81, 6.36, 8.37], [3.49, 7.63, 3.15], [9.7, 3.86, 1.56], [6.06, 10.33, 8.86]], "Si": [[4.78, 6.39, 9.35], [9.29, 5.39, 1.16], [0.14, 0.55, 3.41], [8.14, 9.4, 0.65], [4.92, 6.88, 3.47], [0.6, 9.36, 7.24], [2.11, 0.11, 9.55]], "Ta": [[3.57, 2.94, 10.56], [7.44, 0.85, 3.67], [1.84, 6.01, 0.31], [4.0, 1.78, 2.74], [0.08, 4.17, 6.04], [6.47, 8.88, 5.68], [7.95, 4.18, 4.94]]}}, "density": {"method": "The volume that VASP's r²SCAN+rVV10 gave after the learned potential's quench.", "known_error": "It was 4% from the measured density (root mean square) in 45 oxide glasses and dense films.", "g_per_cm3": 5.61}, "thermal_conductivity": {"method": "Calculated by the harmonic theory of Allen and Feldman, in r²SCAN+rVV10 without spin, by our plane-wave PAW DFT code. That relaxed the cell's atoms again at its volume, to 0.003 eV/Å, and found its force constants by perturbation theory, at 500 eV and Γ. They were interpolated to 4×4×4 wavevectors, with the long-ranged forces of the Born charges. A mode's diffusivity sums its couplings to the others by the heat flux, and we gave that sum's delta function a Gaussian's standard deviation of 1.3 meV, which is four spacings of the lower half of the modes. The modes have Bose–Einstein statistics, and the structure is frozen at every temperature. Anharmonicity, the long free paths of sound waves, any electrons' heat and a film's interfaces are left out.", "known_error": "It usually reads low, and it failed its check on films. For about 55 bulk oxide glasses at room temperature, it gave a median 0.8 of the measured value, and 0.65 to 1.1 for eight in ten. About a quarter of those were measured as diffusivities, which we multiplied by our own heat capacities. For 19 oxide and nitride films the median was 0.8 too, but that range was 0.5 to 1.6, and it predicted the changes between one laboratory's films no better than assuming none. In–Zn and In–Ga–Zn oxides read 0.45 to 0.75, and no oxide of Hf or Zr could be checked. Other temperatures are nearly unchecked, and the cold values can be much lower still, as Si₃N₄'s was at 100 K.", "at_300_k_w_per_m_k": 0.862, "along_x_y_and_z_at_300_k_w_per_m_k": [0.905, 0.804, 0.878], "by_temperature_w_per_m_k": {"100 K": 0.363, "150 K": 0.544, "200 K": 0.682, "250 K": 0.786, "300 K": 0.862, "400 K": 0.964, "500 K": 1.02, "600 K": 1.06}}, "dielectric_response": {"method": "Perturbation theory in r²SCAN+rVV10 by our DFT code, on a shifted 2×2×2 mesh, with the ions' part from the harmonic modes at Γ. One soft mode can dominate that part in a cell.", "known_error": "These weren't themselves checked against measurements. In 356 oxide cells both constants were a median 2% above those of a method in VASP, whose static constant erred by about 25% against measured oxides. That one was 1.6 to 1.8 times too high for five of nine films with much La or Zr, and only 0.4 to 0.6 of the four highest measured constants, those of Nb₂O₅, SrTa₂O₆, LaLuO₃ and a bismuth borate.", "electronic_dielectric_constant": 3.41, "static_dielectric_constant": 10.9, "mean_born_charges_e": {"Al": 3.06, "Hf": 4.84, "O": -2.07, "Si": 3.36, "Ta": 5.4}}, "run_times": ["r²SCAN+rVV10 relaxation, perturbation theory with a field and Allen–Feldman sums in our DFT code (101 atoms): 416 s on 16 vCPUs (AMD EPYC)."]}